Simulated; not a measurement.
{"formula": "Li3Ni(CO3)(PO4)", "space_group": "P2_1/m", "property": "electric field gradients and quadrupole couplings", "method": {"name": "r²SCAN+U (U = 2.4 eV on Ni)", "program": "our DFT code", "known_error": "In our tests on 74 crystals, none a known magnet or with a U, 83 quadrupole couplings lay typically 10% from the measured ones, but small ones can be far off, and in four salts with nearly degenerate d orbitals Fe's Mössbauer splittings were mostly 1.6 to 3 times too large."}, "notes": ["The gradients are for atoms at rest. Vzz is the tensor's principal value of largest size. A coupling is the size of eQVzz/h, for the isotope's tabulated quadrupole moment Q (Stone, IAEA, INDC(NDS)-0833, 2021). A site's number counts its element's sites in the structure's order.", "The gradient at Ni is less sure than the known error says. In our repeats of gradients over 0.3 × 10²¹ V/m² that passed our other checks, our DFT code's and VASP's sizes differed by over a quarter at 17 of 48 sites of Ni and 12 of 44 of Ir, against 4% of all others.", "The gradients are those of the magnetic state, whose order, uneven filling of the orbitals or slight distortion can give a site a gradient or an asymmetry that the structure's symmetry forbids. Where it makes a site's atoms differ, the largest is given. An NQR line leaves out the hyperfine field of that order, which would split it.", "The remaining notes are on the crystal's structure and ground state.", "In our tests on oxides of divalent Mn or Ni, the gap in r²SCAN with a U was mostly too narrow, by up to 1.8 eV.", "r²SCAN+U can choose the wrong magnetic order, or give one to a crystal that really has none."], "caution": "Some of these results are doubtful; see the notes after them.", "values": {"sites": {"Li1": {"Vzz_1e21_V_per_m2": -0.193, "asymmetry": 0.58, "Vzz_axis": "at 18° to its shortest bond (to O)", "isotope": "7Li", "quadrupole_coupling_size_MHz": 0.186, "highest_NQR_line_MHz": 0.098}, "Li2": {"Vzz_1e21_V_per_m2": 0.111, "asymmetry": 0.83, "Vzz_axis": "at 83° to its shortest bond (to O)", "isotope": "7Li", "quadrupole_coupling_size_MHz": 0.107, "highest_NQR_line_MHz": 0.059}, "Ni": {"Vzz_1e21_V_per_m2": -4.39, "asymmetry": 0.73, "isotope": "61Ni", "quadrupole_coupling_size_MHz": 17.2, "highest_NQR_line_MHz": 9.32}, "C": {"Vzz_1e21_V_per_m2": 3.08, "asymmetry": 0.04}, "P": {"Vzz_1e21_V_per_m2": 0.79, "asymmetry": 0.79}, "O1": {"Vzz_1e21_V_per_m2": 9.06, "asymmetry": 0.07, "isotope": "17O", "quadrupole_coupling_size_MHz": 5.61, "highest_NQR_line_MHz": 1.68}, "O2": {"Vzz_1e21_V_per_m2": 11.2, "asymmetry": 0.61, "isotope": "17O", "quadrupole_coupling_size_MHz": 6.94, "highest_NQR_line_MHz": 1.96}, "O3": {"Vzz_1e21_V_per_m2": 8.3, "asymmetry": 0.25, "isotope": "17O", "quadrupole_coupling_size_MHz": 5.14, "highest_NQR_line_MHz": 1.52}, "O4": {"Vzz_1e21_V_per_m2": 12.0, "asymmetry": 0.9, "isotope": "17O", "quadrupole_coupling_size_MHz": 7.41, "highest_NQR_line_MHz": 1.99}, "O5": {"Vzz_1e21_V_per_m2": 11.0, "asymmetry": 0.69, "isotope": "17O", "quadrupole_coupling_size_MHz": 6.83, "highest_NQR_line_MHz": 1.9}, "O6": {"Vzz_1e21_V_per_m2": 8.41, "asymmetry": 0.23, "isotope": "17O", "quadrupole_coupling_size_MHz": 5.2, "highest_NQR_line_MHz": 1.54}}}, "structure": {"cell": {"a": 4.9, "b": 6.34, "c": 8.311, "beta": 95.58}, "sites": [["Li", "2e", 0.2081, 0.25, 0.1039], ["Li", "4f", 0.2635, 0.5142, 0.7262], ["Ni", "2e", 0.7914, 0.25, 0.6682], ["C", "2e", 0.6816, 0.25, 0.9588], ["P", "2e", 0.2715, 0.25, 0.4126], ["O", "2e", 0.1639, 0.25, 0.5787], ["O", "2e", 0.4966, 0.25, 0.8365], ["O", "2e", 0.5891, 0.25, 0.4367], ["O", "2e", 0.6128, 0.25, 0.1037], ["O", "2e", 0.9329, 0.25, 0.928], ["O", "4f", 0.1666, 0.062, 0.3059]], "relaxed_in": "r²SCAN+U (U = 2.4 eV on Ni)", "starting_structure": "a calculated one from the Materials Project"}, "ground_state": {"method": "r²SCAN+U", "program": "our DFT code", "energy_above_hull_meV_per_atom": 51, "magnetic_order": "antiferromagnetic"}, "notes_on_the_results": {"notes": ["Where the asymmetry is near 1, Vzz's sign and axis say little."]}, "run_times": {"this_property": ["Our DFT code, r²SCAN+U single point with electric field gradients (52 atoms, 90 k-points, spin-polarised): 1.9 min on 16 vCPUs (Intel Xeon)."]}}